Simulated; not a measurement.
{"formula": "SrTa2O3(PO4)2", "space_group": "R-3m", "property": "large polarons", "method": {"name": "r²SCAN, by Fröhlich's model and Feynman's solution of it, from the band masses, the Born charges and the vibrations at Γ", "program": "dft", "known_error": "In our tests on six simple semiconductors and halides, the electrons' coupling lay within 20% of the value that follows from measurements in five (listed by Devreese, arXiv:cond-mat/0004497) and was half of it in CuCl (whose measured phonon we took from memory), and holes, edges of d or f bands and compounds of Pb, Bi or Po weren't tested."}, "notes": ["Spin–orbit coupling is left out. Where an edge is made of the levels of Ta, other than s levels, it can change that carrier's mass severalfold, and the other values change with the mass.", "Masses are in electron masses, at the polar phonons' energy from each band edge, and α is the Fröhlich coupling. The model leaves out short-range forces, which can trap a carrier whatever its α.", "Here k is in the reciprocal vectors of the cell that is given.", "The remaining notes are on the crystal's structure and ground state.", "In a wide-gap oxide of Ti, V, Nb, Ta, Mo or W, the gap in r²SCAN is typically 0 to 15% below the measured edge of absorption, by our tests."], "caution": "Some of these results are doubtful; see the notes after them.", "values": {"electron_frohlich_coupling": null, "electron_polaron_binding_meV": null, "electron_polaron_mass_m_e": null, "hole_frohlich_coupling": null, "hole_polaron_binding_meV": null, "hole_polaron_mass_m_e": null, "mean_longitudinal_polar_phonon_meV": null}, "structure": {"cell": {"a": 5.268, "c": 27.808}, "sites": [["Sr", "3a", 0, 0, 0], ["Ta", "6c", 0, 0, 0.1272], ["P", "6c", 0, 0, 0.3937], ["O", "6c", 0, 0, 0.3398], ["O", "9d", 0.5, 0, 0.5], ["O", "18h", 0.1594, 0.8406, 0.5866]], "relaxed_in": "r²SCAN", "starting_structure": "a calculated one, made by putting other elements into a structure from the Materials Project or the Crystallography Open Database and relaxing it with the learned potential PET-OMat"}, "ground_state": {"method": "r²SCAN", "program": "dft", "energy_above_hull_meV_per_atom": 32, "magnetic_order": "none"}, "notes_on_the_results": {"notes": ["A vibration at Γ is imaginary, at 113i cm⁻¹, so the crystal would distort. That vibration's kinetic energy is 100% O.", "ε∞ is 3.49. What follows is for the undistorted crystal, and leaves out any vibration that stays imaginary with the long wave's own field. By the others, 1/ε∞ − 1/ε₀, as a mean over directions, is 0.235. The longitudinal polar modes that screen most lie between 34 and 139 meV. One mean stands for them only roughly. Of all this, only ε∞ counts as a value.", "Electrons, at Γ: the conductivity mass is 0.81, and α uses ⟨√m⟩² = 0.90. Summed over the polar modes, α is 3.21, and with a mean phonon of 72 meV the length √(ħ/2mω) is 7.6 Å. The polaron is bound by 242 meV, and its mass is 1.8. With the band's anisotropy, the coupling is taken to add to the polaron's mass as α = 3.65 would in a round band. By direction and band, the masses run from about 0.59 to 2.7 or more, so one mass stands for them only roughly. None of these numbers for the electrons counts as a value, since the crystal would distort.", "Holes, at Γ: the conductivity mass is 1.9, and α uses ⟨√m⟩² = 2.4, over 2 bands. Summed over the polar modes, α is 5.22, and with a mean phonon of 73 meV the length √(ħ/2mω) is 4.6 Å. The polaron is bound by 414 meV, and its mass is 11. With the band's anisotropy, the coupling is taken to add to the polaron's mass as α = 5.70 would in a round band. The bands' mixing, which is left out, would make the polaron heavier. By direction and band, the masses run from about 0.96 to 13 or more, so one mass stands for them only roughly. The polaron's mass is unsure, since at so strong a coupling it rises steeply with any error in α, and the carrier may trap itself. None of these numbers for the holes counts as a value, since the crystal would distort, and since in r²SCAN another valley at the zone-boundary point k = (0, 0.5, 1), or a flat stretch of the band, lies within 0.05 eV of their edge, and the model leaves that out."]}, "run_times": {"this_property": ["r²SCAN DFPT Γ-point phonons, permittivity and Born charges with their ground state (16 atoms, 49 k-points, further k-points of its own for the field's response): 25 s on 16 vCPUs (AMD EPYC).", "r²SCAN single point with band energies, 3 runs (16 atoms, 49 k-points): from 6 s (bands at 5 k-points) to 16 s (bands at 56 k-points) on 4 vCPUs (AMD EPYC), summing to 29 s.", "Together these used 8.6 vCPU-minutes."]}}